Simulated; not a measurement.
{"formula": "Ba3LaTa3O12", "space_group": "R3m", "property": "electric field gradients and quadrupole couplings", "method": {"name": "r²SCAN", "program": "dft", "known_error": "In our tests on 74 crystals, 83 quadrupole couplings of various elements lay typically 10% from the measured ones, and within 25% four times in five, though small ones can be far off."}, "notes": ["The gradients are for atoms at rest. Vzz is the tensor's principal value of largest size. A coupling is the size of eQVzz/h, for the isotope's tabulated quadrupole moment Q (Stone, IAEA, INDC(NDS)-0833, 2021). A site's number counts its element's sites in the structure's order.", "Spin–orbit coupling is left out, which can move the gradients at and beside Ta. In our tests it moved some heavy elements' by next to nothing, and Bi's in Bi₂Se₃ by over half.", "The remaining notes are on the crystal's structure and ground state.", "In a wide-gap oxide of Ti, V, Nb, Ta, Mo or W, the gap in r²SCAN is typically 0 to 15% below the measured edge of absorption, by our tests."], "values": {"sites": {"Ba1": {"Vzz_1e21_V_per_m2": -2.58, "asymmetry": 0.0, "isotope": "137Ba", "quadrupole_coupling_size_MHz": 14.7, "highest_NQR_line_MHz": 7.36}, "Ba2": {"Vzz_1e21_V_per_m2": -4.31, "asymmetry": 0.0, "isotope": "137Ba", "quadrupole_coupling_size_MHz": 24.6, "highest_NQR_line_MHz": 12.3}, "Ba3": {"Vzz_1e21_V_per_m2": -3.11, "asymmetry": 0.0, "isotope": "137Ba", "quadrupole_coupling_size_MHz": 17.8, "highest_NQR_line_MHz": 8.88}, "La": {"Vzz_1e21_V_per_m2": -4.16, "asymmetry": 0.0, "Vzz_axis": "along c", "isotope": "139La", "quadrupole_coupling_size_MHz": 20.7, "highest_NQR_line_MHz": 4.44}, "Ta1": {"Vzz_1e21_V_per_m2": 11.6, "asymmetry": 0.0, "isotope": "181Ta", "quadrupole_coupling_size_MHz": 888, "highest_NQR_line_MHz": 190}, "Ta2": {"Vzz_1e21_V_per_m2": 16.0, "asymmetry": 0.0, "isotope": "181Ta", "quadrupole_coupling_size_MHz": 1223, "highest_NQR_line_MHz": 262}, "Ta3": {"Vzz_1e21_V_per_m2": 3.73, "asymmetry": 0.0, "isotope": "181Ta", "quadrupole_coupling_size_MHz": 286, "highest_NQR_line_MHz": 61.3}, "O1": {"Vzz_1e21_V_per_m2": -1.94, "asymmetry": 0.39, "isotope": "17O", "quadrupole_coupling_size_MHz": 1.2, "highest_NQR_line_MHz": 0.351}, "O2": {"Vzz_1e21_V_per_m2": 2.68, "asymmetry": 0.08, "isotope": "17O", "quadrupole_coupling_size_MHz": 1.66, "highest_NQR_line_MHz": 0.497}, "O3": {"Vzz_1e21_V_per_m2": 3.19, "asymmetry": 0.77, "isotope": "17O", "quadrupole_coupling_size_MHz": 1.97, "highest_NQR_line_MHz": 0.542}, "O4": {"Vzz_1e21_V_per_m2": 1.99, "asymmetry": 0.46, "isotope": "17O", "quadrupole_coupling_size_MHz": 1.23, "highest_NQR_line_MHz": 0.355}}}, "structure": {"cell": {"a": 5.751, "c": 27.678}, "sites": [["Ba", "3a", 0, 0, 0], ["Ba", "3a", 0, 0, 0.1546], ["Ba", "3a", 0, 0, 0.5776], ["La", "3a", 0, 0, 0.722], ["Ta", "3a", 0, 0, 0.2901], ["Ta", "3a", 0, 0, 0.4434], ["Ta", "3a", 0, 0, 0.8664], ["O", "9b", 0.1662, 0.8338, 0.3241], ["O", "9b", 0.1656, 0.8344, 0.9091], ["O", "9b", 0.1685, 0.8315, 0.078], ["O", "9b", 0.1689, 0.8311, 0.4934]], "relaxed_in": "r²SCAN", "starting_structure": "a calculated one from the Materials Project"}, "ground_state": {"method": "r²SCAN", "program": "dft", "energy_above_hull_meV_per_atom": 42, "magnetic_order": "none"}, "run_times": {"this_property": ["r²SCAN single point with electric field gradients (19 atoms, 196 k-points): 38 s on 4 vCPUs (AMD EPYC)."]}}